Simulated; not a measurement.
{"formula": "Tl3PS4", "space_group": "Pnma", "property": "an insulator's quasiparticle gap, as photoemission measures it", "method": {"name": "G₀W₀, starting from the crystal as relaxed in r²SCAN+rVV10", "program": "dft", "settings": {"start": "r²SCAN"}, "as_run": ["G₀W₀ from r²SCAN, by the DFT code, on the structure that r²SCAN+rVV10 relaxed in the DFT code, with the screening's full dependence on frequency and without spin–orbit coupling or phonons."], "by_quantity": ["band gap, least direct gap: G₀W₀ from r²SCAN"], "in_general": "One step of many-body perturbation theory corrects a starting functional's band edges for screened exchange and correlation. Excitons, phonons and spin–orbit coupling, which usually lower absorption edges, are left out. Started from r²SCAN it averaged 0.1 eV above 24 simple solids' measured gaps, and started from HSE06 0.3, scattering by 0.2. From r²SCAN, shallow filled d levels left gaps too narrow, by 1.4 eV in CuCl and 0.5 in ZnO, probably partly because our basis is incomplete. The DFT code calculates the quasiparticle levels. Our own scripts extrapolate them in plane waves and k-points, interpolate the corrections onto the crystal's denser bands, and for heavy atoms may estimate spin–orbit coupling from its effect in r²SCAN."}, "notes": ["G₀W₀ from r²SCAN, by the DFT code, on the structure that r²SCAN+rVV10 relaxed in the DFT code, with the screening's full dependence on frequency and without spin–orbit coupling or phonons."], "caution": "Some of these results are doubtful; see the notes after them.", "structure": {"cell": {"a": 8.758, "b": 10.754, "c": 8.992}, "sites": [["Tl", "4c", 0.1172, 0.25, 0.1114], ["Tl", "8d", 0.0571, 0.5474, 0.3029], ["P", "4c", 0.2222, 0.25, 0.5284], ["S", "4c", 0.0068, 0.25, 0.4396], ["S", "4c", 0.2003, 0.25, 0.7576], ["S", "8d", 0.161, 0.5939, 0.9659]], "relaxed_in": "r²SCAN+rVV10", "starting_structure": "a measured one from the Crystallography Open Database"}, "values": {"band_gap_by_G₀W₀_from_r²SCAN_in_eV": 3.12, "least_direct_gap_by_G₀W₀_from_r²SCAN_in_eV": 3.12, "excess_of_the_least_direct_gap_over_the_band_gap_by_G₀W₀_from_r²SCAN_in_eV": 0}, "notes_on_the_results": {"notes": ["Band gap by G₀W₀: 3.12 eV, direct, at a point near k = (0, 0, 0.17). Other k-points, in another valley or along a flat band, lie so near an edge in energy that whether the gap is direct is too close to tell. Taken at face value, the valence band is 0.11 eV lower at a point near k = (0, 0.17, 0.5) than at a point near k = (0, 0, 0.17), and the conduction band is 0.05 eV higher at the zone-boundary point k = (0.5, 0, 0) than at a point near k = (0, 0, 0.17). Here k is in the reciprocal axes of the conventional cell.", "In r²SCAN without rVV10, G₀W₀'s two edge states lie 2.24 eV apart. With bare exact exchange in place of r²SCAN's exchange and correlation they would lie 7.7 eV apart, so screening takes back 4.6 eV. The quasiparticles' weights Z are 0.77 at the top and 0.80 at the bottom.", "Convergence: 8 k-points, with the screening and the empty bands cut off at 100 eV, give an unconverged 2.94 eV. Extrapolating the mesh, from 4 and 8 points, changes that by −0.01 eV. Extrapolating the basis, by runs with harder PAW files and cutoffs of up to 260 eV on a coarser mesh, and by a remainder that is fitted to higher cutoffs in small cells, changes it by +0.19 eV. An edge lies between the mesh's points, where the correction is interpolated. The numerical error is about ±0.06 eV, mostly from the basis.", "Spin–orbit coupling narrows r²SCAN's gap by 0.17 eV. Its effect varies with k, and applied point by point it would leave G₀W₀ with about 2.93 eV."], "on_the_method": {"caveats": ["An edge lies between the mesh's points, where the correction is interpolated. The numerical error is about ±0.06 eV, mostly from the basis."], "uncertainty_of_the_calculation": {"band gap": "0.06 eV"}}}, "run_times": {"this_calculation": ["G₀W₀@r²SCAN quasiparticle energies with their ground state, 2 runs (32 atoms): 23 s (1 k-point, 2,253 bands, 105 eV screening cutoff) and 2.0 min (4 k-points, 2,059 bands, 100 eV screening cutoff) on 16 vCPUs.", "G₀W₀@r²SCAN quasiparticle energies with their ground state, 3 runs (32 atoms): from 50 s (1 k-point, 4,260 bands, 165 eV screening cutoff) to 2.5 min (1 k-point, 8,247 bands, 260 eV screening cutoff) on 60 vCPUs (AMD EPYC), summing to 4.6 min.", "G₀W₀@r²SCAN quasiparticle energies with their ground state (32 atoms, 1 k-point, 2,059 bands, 100 eV screening cutoff): 45 s on 4 vCPUs (AMD EPYC).", "r²SCAN single point (32 atoms, 3×3×3 k-mesh): 20 s on 4 vCPUs (AMD EPYC).", "r²SCAN single point (32 atoms, 54 k-points): 8 s on 16 vCPUs (AMD EPYC).", "r²SCAN single point with band energies, 3 runs (32 atoms, 3×3×3 k-mesh): from 11 s (bands at 17 k-points) to 36 s (bands at 48 k-points) on 16 vCPUs, summing to 64 s.", "r²SCAN+SOC single point with band energies (32 atoms, 3×3×3 k-mesh, with a search for the band edges over many further k-points): 51 s on 16 vCPUs (AMD EPYC).", "r²SCAN+rVV10 single point with band energies (32 atoms, 3×3×3 k-mesh, bands at 2 k-points): 6 s on 16 vCPUs (AMD EPYC).", "Together these used 5.9 vCPU-hours."]}}